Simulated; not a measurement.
{"formula": "Ba2CuTeO6", "space_group": "C2/m", "property": "electric field gradients and quadrupole couplings", "method": {"name": "r²SCAN", "program": "dft", "known_error": "In our tests on 74 crystals, none a known magnet or with a U, 83 quadrupole couplings lay typically 10% from the measured ones, but small ones can be far off, and in four salts with nearly degenerate d orbitals Fe's Mössbauer splittings were mostly 1.6 to 3 times too large."}, "notes": ["The gradients are for atoms at rest. Vzz is the tensor's principal value of largest size. A coupling is the size of eQVzz/h, for the isotope's tabulated quadrupole moment Q (Stone, IAEA, INDC(NDS)-0833, 2021). A site's number counts its element's sites in the structure's order.", "Spin–orbit coupling is left out, which can move the gradients at and beside Te. In our tests it moved some heavy elements' by next to nothing, and Bi's in Bi₂Se₃ by over half.", "The gradients are those of the magnetic state, whose order, uneven filling of the orbitals or slight distortion can give a site a gradient or an asymmetry that the structure's symmetry forbids. Where it makes a site's atoms differ, the largest is given. An NQR line leaves out the hyperfine field of that order, which would split it.", "The remaining notes are on the crystal's structure and ground state.", "r²SCAN can choose the wrong magnetic order, or give one to a crystal that really has none."], "caution": "Some of these results are doubtful; see the notes after them.", "structure": {"cell": {"a": 10.268, "b": 5.73, "c": 10.152, "beta": 107.94}, "sites": [["Ba", "4i", 0.1287, 0, 0.3776], ["Ba", "4i", 0.2847, 0, 0.8532], ["Cu", "4i", 0.4058, 0, 0.2155], ["Te", "2a", 0, 0, 0], ["Te", "2d", 0, 0.5, 0.5], ["O", "4i", 0.1797, 0, 0.1305], ["O", "4i", 0.3632, 0, 0.5939], ["O", "8j", 0.0576, 0.2412, 0.8944], ["O", "8j", 0.1026, 0.2718, 0.6329]], "relaxed_in": "r²SCAN", "starting_structure": "a calculated one from the Open Quantum Materials Database"}, "values": {"sites": {"Ba1": {"Vzz_1e21_V_per_m2": -4.57, "asymmetry": 0.35, "isotope": "137Ba", "quadrupole_coupling_size_MHz": 26.1, "highest_NQR_line_MHz": 13.3}, "Ba2": {"Vzz_1e21_V_per_m2": 5.99, "asymmetry": 0.34, "isotope": "137Ba", "quadrupole_coupling_size_MHz": 34.2, "highest_NQR_line_MHz": 17.4}, "Cu": {"Vzz_1e21_V_per_m2": -16.9, "asymmetry": 0.02, "Vzz_axis": "at 85° to its shortest bond (to O)", "isotope": "63Cu", "quadrupole_coupling_size_MHz": 90.0, "highest_NQR_line_MHz": 45.0}, "Te1": {"Vzz_1e21_V_per_m2": -11.2, "asymmetry": 0.15}, "Te2": {"Vzz_1e21_V_per_m2": -5.3, "asymmetry": 0.5}, "O1": {"Vzz_1e21_V_per_m2": 12.5, "asymmetry": 0.01, "isotope": "17O", "quadrupole_coupling_size_MHz": 7.75, "highest_NQR_line_MHz": 2.33}, "O2": {"Vzz_1e21_V_per_m2": 10.9, "asymmetry": 0.05, "isotope": "17O", "quadrupole_coupling_size_MHz": 6.72, "highest_NQR_line_MHz": 2.02}, "O3": {"Vzz_1e21_V_per_m2": 13.6, "asymmetry": 0.06, "isotope": "17O", "quadrupole_coupling_size_MHz": 8.44, "highest_NQR_line_MHz": 2.53}, "O4": {"Vzz_1e21_V_per_m2": -8.6, "asymmetry": 0.88, "isotope": "17O", "quadrupole_coupling_size_MHz": 5.32, "highest_NQR_line_MHz": 1.44}}}, "ground_state": {"method": "r²SCAN", "program": "dft", "energy_above_hull_meV_per_atom": 0, "magnetic_order": "antiferromagnetic"}, "notes_on_the_results": {"notes": ["By Löwdin's projections, Cu's d orbitals hold 9.30 electrons, and dxy + dx²−y² − (dxz + dyz)/2 − dz² is −0.59, with z along the axis of Vzz. These counts move charge from anions to cations, so they compare only between sites with like neighbours, and to about 0.03 electron. A positive imbalance makes Vzz more positive, but uneven p orbitals, which aren't counted, often outweigh it.", "Where the asymmetry is near 1, Vzz's sign and axis say little.", "The remaining notes are on the crystal's structure and ground state.", "Without a U, the gap in r²SCAN of a compound with moments on an open d shell can be several times too narrow."]}, "run_times": {"this_property": ["r²SCAN single point with electric field gradients (40 atoms, 96 k-points, spin-polarised): 99 s on 16 vCPUs (AMD EPYC).", "r²SCAN single point (40 atoms, 96 k-points, spin-polarised): 1.9 min on 16 vCPUs (AMD EPYC).", "Together these used 57 vCPU-minutes."]}}